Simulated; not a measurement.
{"series": "Knocking H, kicked with any ligands of its own, off bare Ge(100), with buckled dimers (p(2×2)), along the normal, after a modification (added HF)", "what_changes": "the coverage, and with it the site", "about": "These values are gathered from the members' own records, and the series may have further members that aren't given here. A pair of members is compared in the methods that have both. The methods disagree on it if two put it in opposite orders, each by more than any stated margin, and it's otherwise too close to tell if one is within that margin. Signs are counted likewise. A percentage is null where the mean size is within the margin. Agreement between methods doesn't show that they're right.", "quantities": [{"quantity": "the least kick that takes it off, in eV", "methods_and_checks": ["Molecular dynamics in r²SCAN in VASP, on few k-points, with each threshold found to within 3%. Where surfaces are compared, each has one site, chosen for its few bonds to the host, and beside a foreign atom if any is. It needn't be the easiest site. A group's atoms all get the same velocity, and the threshold for a recoil of just one of them could be quite different. A sample was searched again in other functionals. Three thresholds in r²SCAN were checked against electron-beam damage. A threshold's largest part is the energy to free an atom, which was checked by 24 elements' cohesive energies, without zero-point or spin–orbit terms. In r²SCAN those are a mean of 0.36 eV (6%) off, and the differences between elements 0.51 eV (25%), of which 94% have the right sign. The three thresholds meet the marks that were set beforehand, but those differences miss theirs, of 20%, so a comparison between elemental solids is rough."], "members": [{"member": "1 in the cell, or 0.8 per nm²: H from atom 72, with 1 bond to Ge", "r²SCAN": 3.18}, {"member": "2 in the cell, or 1.6 per nm²: H from atom 72, with 1 bond to Ge", "r²SCAN": 3.2}, {"member": "4 in the cell, or 3.1 per nm²: H from atom 52, with 1 bond to Ge", "r²SCAN": 3.23}, {"member": "6 in the cell, or 4.7 per nm²: H from atom 54, with 1 bond to Ge", "r²SCAN": 3.3}]}, {"quantity": "the frozen removal energy, in eV", "methods_and_checks": ["In VASP, on few k-points. The energy to take the kicked atoms far away with every atom frozen, theirs and the slab's, as single points on the r²SCAN structure. The slab and the free atoms are each neutral, and each the lowest that a few starting spins led to. The other methods start from r²SCAN's electronic states, and only rVV10 has long-range dispersion. Nothing relaxes, so it's more than a desorption energy. It can't be measured."], "members": [{"member": "1 in the cell, or 0.8 per nm²: H from atom 72, with 1 bond to Ge", "r²SCAN": 3.13, "r²SCAN+rVV10": 3.14, "PBEsol": 3.09, "RPBE": 2.9, "HSE06": 3.11}, {"member": "2 in the cell, or 1.6 per nm²: H from atom 72, with 1 bond to Ge", "r²SCAN": 3.14, "r²SCAN+rVV10": 3.15, "PBEsol": 3.12, "RPBE": 2.91, "HSE06": 3.12}, {"member": "4 in the cell, or 3.1 per nm²: H from atom 52, with 1 bond to Ge", "r²SCAN": 3.15, "r²SCAN+rVV10": 3.17, "PBEsol": 3.14, "RPBE": 2.93, "HSE06": 3.14}, {"member": "6 in the cell, or 4.7 per nm²: H from atom 54, with 1 bond to Ge", "r²SCAN": 3.28, "r²SCAN+rVV10": 3.3, "PBEsol": 3.22, "RPBE": 3.02, "HSE06": 3.25}], "agreement": {"margin": 0.1, "all methods": {"on_each_member's_sign": {"agree": 4, "disagree": 0}, "on_each_pair's_order": {"agree": 1, "disagree": 0, "too_close_to_tell": 5}}, "r²SCAN+rVV10 against r²SCAN": {"on_each_member's_sign": {"agree": 4, "disagree": 0}, "on_each_pair's_order": {"agree": 3, "disagree": 0, "too_close_to_tell": 3}, "mean_difference": 0.015, "mean_absolute_difference_as_percent_of_the_mean_size": 0.5, "mean_absolute_difference_in_changes_between_members_as_percent_of_their_mean_size": null}, "PBEsol against r²SCAN": {"on_each_member's_sign": {"agree": 4, "disagree": 0}, "on_each_pair's_order": {"agree": 1, "disagree": 0, "too_close_to_tell": 5}, "mean_difference": -0.0325, "mean_absolute_difference_as_percent_of_the_mean_size": 1.0, "mean_absolute_difference_in_changes_between_members_as_percent_of_their_mean_size": null}, "RPBE against r²SCAN": {"on_each_member's_sign": {"agree": 4, "disagree": 0}, "on_each_pair's_order": {"agree": 2, "disagree": 0, "too_close_to_tell": 4}, "mean_difference": -0.235, "mean_absolute_difference_as_percent_of_the_mean_size": 7.4, "mean_absolute_difference_in_changes_between_members_as_percent_of_their_mean_size": null}, "HSE06 against r²SCAN": {"on_each_member's_sign": {"agree": 4, "disagree": 0}, "on_each_pair's_order": {"agree": 3, "disagree": 0, "too_close_to_tell": 3}, "mean_difference": -0.02, "mean_absolute_difference_as_percent_of_the_mean_size": 0.6, "mean_absolute_difference_in_changes_between_members_as_percent_of_their_mean_size": null}}}]}